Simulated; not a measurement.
{"formula": "BaCaHfZrO6", "space_group": "F-43m", "property": "orbital make-up of the electronic states", "method": {"name": "r²SCAN, with Löwdin's projections of the states", "program": "our DFT code", "known_error": "In our tests on 61 crystals, our DFT code and VASP agreed within 0.05 eV on a centre and 1 point on a share nine times in ten, but another choice of orbitals often changes a share by 10 to 60% of itself, and typically moves a centre by 0.1 eV, or by 0.3 for an early metal's d and 0.7 for a metal's p."}, "notes": ["Our DFT code projects the states on free atoms' orbitals, made orthogonal by Löwdin's method, and our own script averages over energy, so counts and shares are approximate.", "A shell's centre is the mean energy of the middle 80% of its filled states, over all its element's atoms, and its marks are the means around their 10% and 90% points. Its count includes its share of the bonds, so a formally empty shell has one too.", "What a shell has below the lowest energy that is counted, as in the 2s bands of N, O and F, is left out, so its count can be short.", "Energies are from the valence-band top, and states are counted down to −12 eV, or −17 for Ba 5p. A shell may have gaps between its marks, so its centre is a mean and needn't be a level. Weight in a distant band can pull a mark far out, and the centre too.", "The shares of the highest filled and the lowest empty state are means over any states that are degenerate with them. Those within 0.3 eV can differ, since a flatter band nearby can outweigh that state.", "The rest of the states lies in shells that aren't named, such as most elements' outer s, or in no orbital, as between the atoms. Most metals' empty p shells aren't projected on, so their neighbours' counts and shares take in part of that weight.", "The empty d shells of Ba and Ca are projected on for the shares, and not for the counts.", "The d shells of Ba and Ca are wide enough to take in part of the neighbours' states, so their weight in the filled states can be too high.", "These states are calculated without spin–orbit coupling, which would split Ba 5p and Hf 5d.", "The remaining notes are on the crystal's structure and ground state.", "The gap in r²SCAN is typically 20 to 30% too narrow, by our tests."], "values": {"filled_shells": {"Ba 5p": {"electrons_per_atom": 5.9, "centre_eV": -10.48, "lower_mark_eV": -10.6, "upper_mark_eV": -9.3}, "Hf 5d": {"electrons_per_atom": 1.8, "centre_eV": -2.92, "lower_mark_eV": -3.9, "upper_mark_eV": -1.7}, "Zr 4d": {"electrons_per_atom": 1.8, "centre_eV": -2.94, "lower_mark_eV": -3.9, "upper_mark_eV": -1.6}, "O 2p": {"electrons_per_atom": 5.1, "centre_eV": -1.82, "lower_mark_eV": -3.5, "upper_mark_eV": -0.5}}, "shares_within_0.3_eV_of_the_valence_band_top_percent": {"O 2p": 97, "Ca 3d": 1, "Ba 5d": 1, "the rest": 1}, "shares_within_0.3_eV_of_the_conduction_band_bottom_percent": {"Zr 4d": 46, "Hf 5d": 32, "Ca 3d": 14, "Ba 5d": 6, "O 2p": 2, "the rest": 1}, "shares_of_the_highest_filled_state_percent": {"O 2p": 99, "the rest": 1}, "shares_of_the_lowest_empty_state_percent": {"Zr 4d": 46, "Hf 5d": 33, "Ca 3d": 14, "Ba 5d": 7}}, "structure": {"cell": {"a": 8.292}, "sites": [["Ba", "4a", 0, 0, 0], ["Ca", "4b", 0.5, 0.5, 0.5], ["Hf", "4c", 0.25, 0.25, 0.25], ["Zr", "4d", 0.75, 0.75, 0.75], ["O", "24g", 0.0009, 0.25, 0.25]], "relaxed_in": "r²SCAN", "starting_structure": "a calculated one from the Materials Project"}, "ground_state": {"method": "r²SCAN", "program": "our DFT code", "energy_above_hull_meV_per_atom": 102, "magnetic_order": "none"}, "notes_on_the_results": {"notes": ["The highest energy at which Ba 5p holds most of the states is −10.22 eV, and the next band begins 0.65 eV above that."]}, "run_times": {"this_property": ["Our DFT code, r²SCAN single point with density of states, 2 runs (10 atoms, 6×6×6 k-mesh, 12×12×12 k-mesh for the density of states): 11 s each on 16 vCPUs (AMD EPYC).", "Of these, the runs added for the analysis of the shells (methods run: r²SCAN) used 2.9 vCPU-minutes.", "Of these, the runs added for the analysis of the band edges (methods run: r²SCAN) used 2.9 vCPU-minutes.", "A calculation may also rest on runs that weren't added for it."]}}